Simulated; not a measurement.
{"formula": "Y2O3", "space_group": "Ia-3", "property": "a dopant's or impurity's charge states, levels and formation energy", "of": {"defect": "Sb on Y's site", "site": ["Y", "8a", 0, 0, 0]}, "series": ["Guests on Y's site in Y2O3 (Ia-3)", "Sb on Y's site in different crystals"], "results": {"r²SCAN": {"method": {"name": "r²SCAN supercell at one k-point, searched from several starting structures in PBEsol, with more supplied afterwards, corrected for its size, and set against HSE06's band edges, with the energies of the states that are stable or nearly so from a larger supercell of 160 atoms", "program": "VASP 6.6.1 for the supercells and the alignment of the band edges, and our DFT code for the host's permittivities, gap in HSE06 and competing phases, with our own scripts for the search, the relaxations and the size correction", "known_error": "As it's run here, against 16 measured levels of s and p elements on a site (12 in Si or Ge), this method was 0.09 eV off on average, or 7% of the gap (34% at worst), where guessing mid-gap is 31% off. That passed our mark. It gave no value for 2 more. The tests of the method as it's run here weren't blind: the calculation, and our rules for which values count, were refined after results on those cases had been seen, though nothing was fitted to them. Formation energies were checked only for 8 interstitial 3d metals in Si, and were 0.43 eV (16%) from measured ones on average, and mostly too low.", "formation_energies": "They are VASP's, all raised by 0.06 eV, which is our DFT code's difference from it on single points at a charge of +2, each with its own elements. That is because VASP's PAW files here are lighter. At a charge of −6 the shifted energy still lies about 0.23 eV above our DFT code's."}, "values": {"host_band_gap_in_HSE06_eV": 5.65, "stable_charges": null, "transition_levels": [{"charges": "+2/0", "above_valence_band_eV": 3.15, "below_conduction_band_eV": 2.51}, {"charges": "0/-2", "above_valence_band_eV": 4.62, "below_conduction_band_eV": 1.04}, {"charges": "-2/-4", "above_valence_band_eV": null, "below_conduction_band_eV": null}, {"charges": "-4/-5", "above_valence_band_eV": null, "below_conduction_band_eV": null}, {"charges": "-5/-6", "above_valence_band_eV": 5.09, "below_conduction_band_eV": 0.57}], "formation_energy_with_fermi_level_at_valence_band_top_eV": {"+2": -4.85, "+1": -1.29, "0": 1.45, "-1": 6.29, "-2": 10.69, "-4": null, "-5": 24.72, "-6": 29.81}, "formation_energy_with_fermi_level_in_mid_gap_eV": 0.81, "growth_for_these_energies": {"favours_the_defect": "most", "chemical_potentials_from_elements_at_0_K_eV": {"Sb": 0.0, "Y": -5.68}, "in_equilibrium_with": ["elemental Sb", "solid Y₃SbO₇ from the Materials Project"]}, "unpaired_electrons": {"+2": 0, "0": 0, "-2": 0, "-4": 0, "-5": 1, "-6": 0}, "capture_of_a_carrier": {"charge_before": 1, "captures": "electron", "zero_phonon_line_eV": 2.92, "relaxation_energy_eV": 1.19, "mean_phonon_energy_meV": 55, "huang_rhys_factor": 21.6, "classical_barrier_to_nonradiative_capture_eV": 0.62, "emission_peak_if_radiative_eV": 1.72, "emission_width_at_300_K_eV": 0.68}}, "bader_charges": {"method": "Bader's partition of r²SCAN's density in our DFT code, on VASP's structures and spins, in units of e. They are usually much smaller than formal charges.", "by_the_cell's_charge": {"+2": {"guest": 3.02, "atom_that_it_replaces": 2.22, "nearest_neighbours": [{"element": "O", "count": 6, "mean_charge": -1.4, "in_the_perfect_crystal": -1.47}]}, "0": {"guest": 1.92, "atom_that_it_replaces": 2.22, "nearest_neighbours": [{"element": "O", "count": 6, "mean_charge": -1.42, "in_the_perfect_crystal": -1.47}]}, "−2": {"guest": 0.69, "atom_that_it_replaces": 2.22, "nearest_neighbours": [{"element": "O", "count": 3, "mean_charge": -1.42, "in_the_perfect_crystal": -1.47}]}, "−5": {"guest": -1.28, "atom_that_it_replaces": 2.22, "nearest_neighbours": [{"element": "Y", "count": 6, "mean_charge": 2.14, "in_the_perfect_crystal": 2.21}, {"element": "O", "count": 6, "mean_charge": -1.46, "in_the_perfect_crystal": -1.47}]}, "−6": {"guest": -1.84, "atom_that_it_replaces": 2.22, "nearest_neighbours": [{"element": "Y", "count": 6, "mean_charge": 2.12, "in_the_perfect_crystal": 2.21}, {"element": "O", "count": 6, "mean_charge": -1.46, "in_the_perfect_crystal": -1.47}]}}}, "second_code": {"method": "Our DFT code repeated the stable states in r²SCAN as single points on VASP's structures and spins, with its own PAW files and its own energies of the elements. It then searched each for a lower electronic state, with the spin free and the atoms held. The structures, the band edges, any change in a larger supercell and any hydrogen-like estimate are taken from the first calculation, so those aren't checked.", "levels_above_valence_band": {"(+2/0)": {"VASP_eV": 3.15, "dft_eV": 3.16, "difference_as_percent_of_the_gap": 0.2}, "(0/−2)": {"VASP_eV": 4.62, "dft_eV": 4.59, "difference_as_percent_of_the_gap": -0.5}, "(−5/−6)": {"VASP_eV": 5.09, "dft_eV": 5.05, "difference_as_percent_of_the_gap": -0.7}}, "formation_energy_from_the_elements_in_mid_gap": {"VASP_eV": 6.43, "dft_eV": 6.49, "difference_as_percent": 0.9}, "search_by_charge": {"+2": "It found no state more than 0.05 eV lower.", "0": "It found no state more than 0.05 eV lower.", "−2": "It found no state more than 0.05 eV lower.", "−5": "It found no state more than 0.05 eV lower.", "−6": "It found no state more than 0.05 eV lower."}}, "g0w0": {"method": "Our DFT code ran G₀W₀ from r²SCAN, without spin–orbit coupling, on the host's own cell, with a k-mesh of 2×2×2, and on the defect's closed shells, with the supercell's 80 sites and one k-point. A closed shell's quasiparticle gives the level with the atoms held, and our own code corrects that for the cell's size, taking its charge as a point. VASP's energy of the relaxation that follows is added where an electron leaves, and subtracted where one arrives. A level that takes several electrons at once is the mean of its steps. These levels weren't converged in the cell's size or checked against measurements, and a d or f level can depend strongly on the functional from which G₀W₀ starts.", "host's_gap_eV": 6.19, "levels": {"(+2/0)": {"r²SCAN's_level_as_percent_of_HSE06's_gap": 56, "G₀W₀'s_level_above_its_valence_band_eV": 3.42, "as_percent_of_its_gap": 55, "steps": [{"from_charge": 2, "to_charge": 1, "G₀W₀'s_level_with_the_atoms_held_eV": 5.04, "r²SCAN's_relaxation_energy_eV": 1.09, "change_in_a_larger_supercell_eV": 0.01}, {"from_charge": 0, "to_charge": 1, "G₀W₀'s_level_with_the_atoms_held_eV": 1.73, "r²SCAN's_relaxation_energy_eV": 1.22, "change_in_a_larger_supercell_eV": -0.05}]}, "(0/−2)": {"r²SCAN's_level_as_percent_of_HSE06's_gap": 82, "G₀W₀'s_level_above_its_valence_band_eV": 4.91, "as_percent_of_its_gap": 79, "steps": [{"from_charge": 0, "to_charge": -1, "G₀W₀'s_level_with_the_atoms_held_eV": 6.22, "r²SCAN's_relaxation_energy_eV": 1.04, "change_in_a_larger_supercell_eV": 0.04}, {"from_charge": -2, "to_charge": -1, "G₀W₀'s_level_with_the_atoms_held_eV": 3.58, "r²SCAN's_relaxation_energy_eV": 1.1, "change_in_a_larger_supercell_eV": -0.08}]}, "(−5/−6)": {"r²SCAN's_level_as_percent_of_HSE06's_gap": 90, "G₀W₀'s_level_above_its_valence_band_eV": 5.4, "as_percent_of_its_gap": 87, "steps": [{"from_charge": -6, "to_charge": -5, "G₀W₀'s_level_with_the_atoms_held_eV": 4.65, "r²SCAN's_relaxation_energy_eV": 0.78, "change_in_a_larger_supercell_eV": -0.02}]}}}}, "HSE06": {"method": {"name": "HSE06 supercell at one k-point, with the atoms relaxed from where r²SCAN left them after a search in PBEsol, and from the structures that were supplied afterwards, and corrected for its size, with r²SCAN's changes of energy in a larger supercell of 160 atoms", "program": "Our DFT code, after the semilocal runs in VASP 6.6.1, with our own scripts for the search, the relaxations and the size correction", "known_error": "As it's run here, against 18 measured levels of s and p elements on a site (13 in Si or Ge), this method was 0.08 eV off on average, or 9% of the gap (36% at worst), and mostly too high, where guessing mid-gap is 32% off. That passed our mark. The tests of the method as it's run here weren't blind: the calculation, and our rules for which values count, were refined after results on those cases had been seen, though nothing was fitted to them."}, "values": {"host_band_gap_eV": 5.65, "stable_charges": null, "transition_levels": [{"charges": "+2/0", "above_valence_band_eV": 3.13, "below_conduction_band_eV": 2.52}, {"charges": "0/-2", "above_valence_band_eV": 4.6, "below_conduction_band_eV": 1.06}, {"charges": "-2/-5", "above_valence_band_eV": null, "below_conduction_band_eV": null}, {"charges": "-5/-6", "above_valence_band_eV": 5.05, "below_conduction_band_eV": 0.6}]}}, "DD-RSH-CAM": {"method": {"name": "DD-RSH-CAM supercell at one k-point, with the atoms relaxed from where r²SCAN left them after a search in PBEsol, and from the structures that were supplied afterwards, and corrected for its size, with r²SCAN's changes of energy in a larger supercell of 160 atoms", "program": "Our DFT code, after the semilocal runs in VASP 6.6.1, with our own scripts for the search, the relaxations and the size correction", "known_error": "As it's run here, against 16 measured levels of s and p elements on a site (13 in Si or Ge), this method was 0.10 eV off on average, or 10% of the gap (42% at worst), and mostly too high, where guessing mid-gap is 31% off. That passed our mark. It gave no value for 2 more. The tests of the method as it's run here weren't blind: the calculation, and our rules for which values count, were refined after results on those cases had been seen, though nothing was fitted to them."}, "values": {"host_band_gap_eV": 7.08, "stable_charges": null, "transition_levels": [{"charges": "+2/0", "above_valence_band_eV": 4.3, "below_conduction_band_eV": 2.79}, {"charges": "0/-2", "above_valence_band_eV": 5.63, "below_conduction_band_eV": 1.45}, {"charges": "-2/-5", "above_valence_band_eV": null, "below_conduction_band_eV": null}, {"charges": "-5/-6", "above_valence_band_eV": 5.99, "below_conduction_band_eV": 1.09}]}}}, "agreement": "This defect has no settled list of stable charges in r²SCAN, HSE06 or DD-RSH-CAM, so the functionals aren't compared on those, or on whether it has donor or acceptor levels. Of the levels that can be compared, (+2/0) differs most: r²SCAN, HSE06 and DD-RSH-CAM put it 56%, 55% and 61% of the way up their gaps, and differ by 6% of the gap. Levels that aren't settled in r²SCAN, HSE06 and DD-RSH-CAM are left out of this comparison, and may differ more. These results aren't independent: they share the structures that were supplied, the hybrids otherwise start from r²SCAN's structures and spins, or from each other's, and try no other charge, and r²SCAN takes HSE06's band edges.", "formation_energy_from_the_elements_in_mid_gap": {"about": "The guest comes from its element at 0 K, and any atom that it replaces returns to its own, so no compound limits their chemical potentials. The Fermi level is in the middle of HSE06's gap, and each method has its own lowest charge there. The elements have r²SCAN's structures and magnetic orders in each method, but for weak moments and moves worth under 0.05 eV, and any change that r²SCAN found in a larger supercell is added in each. Unless it's noted otherwise, the r²SCAN and rev-vdW-DF2 values are VASP's, shifted by our DFT code's difference from it on single points in r²SCAN. The HSE06 value comes from the same code and supercells as its levels, with no dispersion forces. The rev-vdW-DF2 value comes from single points in VASP on r²SCAN's structures and spins, at each charge within 0.5 eV of the lowest in r²SCAN. HSE06's and rev-vdW-DF2's formation energies haven't been checked against measurements.", "r²SCAN": {"program": "VASP, shifted towards our DFT code", "charge": 2, "energy_eV": 6.49}, "HSE06": {"no_value": "It isn't settled in this method."}, "rev-vdW-DF2": {"program": "VASP, shifted towards our DFT code", "charge": 2, "energy_eV": 6.69}, "agreement": {"on_the_sign": "they agree", "spread_eV": 0.2, "spread_as_percent_of_the_mean_size": 3}}, "explaining_quantities": {"about": "These are for the first supercell, and the charges that came out stable, except those whose energy is only an estimate. Each functional relaxes from the last one's structure, and stops once it's predicted to gain under 8 meV more (16 in r²SCAN, after its first step), so distances may be a few hundredths of an Å off its own minimum, or still the last one's. One k-point can split bonds that should be equal, by as much as 6% for a soft centre in a narrow gap, and so a splitting of that size doesn't show a real distortion. A guest's move off its site may be false too. Orbitals are Kohn–Sham ones at the supercell's one k-point, which misses the band edges, and count from that functional's own valence-band top with no correction for the cell's charge, so they aren't transition levels. The nearest atoms needn't all be bonded.", "host_band_edges_on_r²SCAN's_structure_with_the_mean_potentials_aligned": {"r²SCAN": {"valence_band_top_eV": 0.0, "conduction_band_bottom_eV": 4.67}, "HSE06": {"valence_band_top_eV": -0.74, "conduction_band_bottom_eV": 4.92}}, "host_static_permittivity_in_r²SCAN_principal_values": [12.8, 12.8, 12.8], "r²SCAN": {"moments_and_shares": "within VASP's atomic spheres", "nearest_atoms_of_the_replaced_atom_Å": {"O": [2.28, 2.28, 2.28, 2.28, 2.28, 2.28]}, "by_charge": {"+2": {"is_settled": false, "nearest_atoms_Å": {"O": [2.03, 2.03, 2.03, 2.03, 2.03, 2.03]}, "guest_off_its_site_Å": 0.0, "largest_move_of_a_host_atom_Å": 0.29, "the_cell's_moment_μB": 0, "highest_filled_orbital": {"eV": -0.12, "percent_on_the_guest": 0}, "lowest_empty_orbital": {"eV": 3.81, "percent_on_the_guest": 27}}, "0": {"is_settled": false, "no_atom_moved_in_this_functional": true, "nearest_atoms_Å": {"O": [2.21, 2.28, 2.28, 2.35, 2.36, 2.44]}, "guest_off_its_site_Å": 0.04, "largest_move_of_a_host_atom_Å": 0.14, "the_cell's_moment_μB": 0, "highest_filled_orbital": {"eV": 1.53, "percent_on_the_guest": 26}, "lowest_empty_orbital": {"eV": 4.62, "percent_on_the_guest": 32}}, "-2": {"is_settled": false, "no_atom_moved_in_this_functional": true, "nearest_atoms_Å": {"O": [2.25, 2.26, 2.26, 3.09, 3.09, 3.1]}, "guest_off_its_site_Å": 0.83, "largest_move_of_a_host_atom_Å": 0.39, "the_cell's_moment_μB": 0, "highest_filled_orbital": {"eV": 2.9, "percent_on_the_guest": 44}, "lowest_empty_orbital": {"eV": 5.15, "percent_on_the_guest": 1}}, "-5": {"is_settled": false, "nearest_atoms_Å": {"Y": [3.12, 3.14, 3.44, 3.44, 3.63, 3.68], "O": [3.18, 3.22, 3.24, 3.38, 3.41, 3.61]}, "guest_off_its_site_Å": 0.91, "largest_move_of_a_host_atom_Å": 2.22, "the_cell's_moment_μB": 1, "moment_on_the_guest_μB": 0.34, "highest_filled_orbital": {"eV": 2.06, "percent_on_the_guest": 48}, "lowest_empty_orbital": {"eV": 3.4, "percent_on_the_guest": 49}}, "-6": {"is_settled": false, "nearest_atoms_Å": {"Y": [3.04, 3.09, 3.46, 3.54, 3.57, 3.7], "O": [3.32, 3.4, 3.4, 3.52, 3.57, 3.67]}, "guest_off_its_site_Å": 0.84, "largest_move_of_a_host_atom_Å": 2.25, "the_cell's_moment_μB": 0, "highest_filled_orbital": {"eV": 2.88, "percent_on_the_guest": 48}, "lowest_empty_orbital": {"eV": 5.0, "percent_on_the_guest": 1}}}}, "HSE06": {"moments_and_shares": "Hirshfeld's and Voronoi's, in our DFT code", "nearest_atoms_of_the_replaced_atom_Å": {"O": [2.28, 2.28, 2.28, 2.28, 2.28, 2.28]}, "by_charge": {"+2": {"is_settled": false, "nearest_atoms_Å": {"O": [2.02, 2.02, 2.02, 2.02, 2.02, 2.02]}, "guest_off_its_site_Å": 0.0, "largest_move_of_a_host_atom_Å": 0.29, "the_cell's_moment_μB": 0, "highest_filled_orbital": {"eV": -0.12, "percent_on_the_guest": 0}, "lowest_empty_orbital": {"eV": 4.97, "percent_on_the_guest": 16}}, "0": {"is_settled": false, "nearest_atoms_Å": {"O": [2.12, 2.18, 2.19, 2.42, 2.44, 2.57]}, "guest_off_its_site_Å": 0.07, "largest_move_of_a_host_atom_Å": 0.29, "the_cell's_moment_μB": 0, "highest_filled_orbital": {"eV": 1.81, "percent_on_the_guest": 27}, "lowest_empty_orbital": {"eV": 5.82, "percent_on_the_guest": 18}}, "-2": {"is_settled": false, "nearest_atoms_Å": {"O": [2.25, 2.25, 2.25, 3.11, 3.11, 3.11]}, "guest_off_its_site_Å": 0.83, "largest_move_of_a_host_atom_Å": 0.4, "the_cell's_moment_μB": 0, "highest_filled_orbital": {"eV": 3.23, "percent_on_the_guest": 49}, "lowest_empty_orbital": {"eV": 6.18, "percent_on_the_guest": 3}}, "-5": {"is_settled": false, "nearest_atoms_Å": {"Y": [3.15, 3.16, 3.43, 3.44, 3.63, 3.7], "O": [3.19, 3.22, 3.26, 3.38, 3.4, 3.63]}, "guest_off_its_site_Å": 0.91, "largest_move_of_a_host_atom_Å": 2.23, "the_cell's_moment_μB": 1, "moment_on_the_guest_μB": 0.63, "highest_filled_orbital": {"eV": 2.45, "percent_on_the_guest": 58}, "lowest_empty_orbital": {"eV": 4.32, "percent_on_the_guest": 55}}, "-6": {"is_settled": false, "nearest_atoms_Å": {"Y": [3.04, 3.09, 3.47, 3.56, 3.57, 3.7], "O": [3.33, 3.4, 3.42, 3.52, 3.57, 3.66]}, "guest_off_its_site_Å": 0.85, "largest_move_of_a_host_atom_Å": 2.25, "the_cell's_moment_μB": 0, "highest_filled_orbital": {"eV": 3.29, "percent_on_the_guest": 57}, "lowest_empty_orbital": {"eV": 6.03, "percent_on_the_guest": 2}}}}, "DD-RSH-CAM": {"moments_and_shares": "Hirshfeld's and Voronoi's, in our DFT code", "nearest_atoms_of_the_replaced_atom_Å": {"O": [2.28, 2.28, 2.28, 2.28, 2.28, 2.28]}, "by_charge": {"+2": {"is_settled": false, "nearest_atoms_Å": {"O": [2.0, 2.0, 2.0, 2.0, 2.0, 2.0]}, "guest_off_its_site_Å": 0.0, "largest_move_of_a_host_atom_Å": 0.31, "the_cell's_moment_μB": 0, "highest_filled_orbital": {"eV": -0.13, "percent_on_the_guest": 0}, "lowest_empty_orbital": {"eV": 6.67, "percent_on_the_guest": 11}}, "0": {"is_settled": false, "nearest_atoms_Å": {"O": [2.05, 2.09, 2.1, 2.55, 2.57, 2.67]}, "guest_off_its_site_Å": 0.03, "largest_move_of_a_host_atom_Å": 0.39, "the_cell's_moment_μB": 0, "highest_filled_orbital": {"eV": 2.04, "percent_on_the_guest": 32}, "lowest_empty_orbital": {"eV": 7.38, "percent_on_the_guest": 8}}, "-2": {"is_settled": false, "nearest_atoms_Å": {"O": [2.23, 2.24, 2.24, 3.17, 3.17, 3.17]}, "guest_off_its_site_Å": 0.86, "largest_move_of_a_host_atom_Å": 0.45, "the_cell's_moment_μB": 0, "highest_filled_orbital": {"eV": 3.67, "percent_on_the_guest": 52}, "lowest_empty_orbital": {"eV": 7.64, "percent_on_the_guest": 1}}, "-5": {"is_settled": false, "nearest_atoms_Å": {"Y": [3.16, 3.17, 3.45, 3.46, 3.64, 3.71], "O": [3.22, 3.25, 3.3, 3.38, 3.42, 3.62]}, "guest_off_its_site_Å": 0.9, "largest_move_of_a_host_atom_Å": 2.24, "the_cell's_moment_μB": 1, "moment_on_the_guest_μB": 0.65, "highest_filled_orbital": {"eV": 2.84, "percent_on_the_guest": 60}, "lowest_empty_orbital": {"eV": 5.79, "percent_on_the_guest": 56}}, "-6": {"is_settled": false, "nearest_atoms_Å": {"Y": [3.05, 3.12, 3.49, 3.56, 3.61, 3.73], "O": [3.37, 3.41, 3.44, 3.55, 3.6, 3.67]}, "guest_off_its_site_Å": 0.82, "largest_move_of_a_host_atom_Å": 2.27, "the_cell's_moment_μB": 0, "highest_filled_orbital": {"eV": 3.77, "percent_on_the_guest": 59}, "lowest_empty_orbital": {"eV": 7.5, "percent_on_the_guest": 1}}}}}, "structure": {"host": {"relaxed_in": "r²SCAN", "relaxed_by": "our DFT code", "cell": {"a": 10.609}, "sites": [["Y", "8a", 0, 0, 0], ["Y", "24d", 0.2826, 0, 0.25], ["O", "48e", 0.0983, 0.1408, 0.6299]], "starting_structure": "a measured one from the Crystallography Open Database"}, "defect_in_r²SCAN": {"supercell_vectors_Å": [[0.0, 0.0, -10.609], [0.0, 10.609, 0.0], [10.609, 0.0, 0.0]], "the_16_nearest_atoms_from_the_guest_by_charge_Å": {"+2, not settled": [["O", -0.83, 1.34, 1.28], ["O", -1.27, 0.83, -1.34], ["O", -1.34, -1.28, 0.83], ["O", 0.83, -1.34, -1.28], ["O", 1.28, -0.83, 1.34], ["O", 1.34, 1.28, -0.83], ["Y", -2.29, -0.02, 2.66], ["Y", -2.66, 2.29, 0.02], ["Y", -0.02, 2.66, -2.29], ["Y", 0.02, -2.66, 2.29], ["Y", 2.29, 0.02, -2.66], ["Y", 2.66, -2.29, -0.02], ["Y", 0.05, 2.66, 3.0], ["Y", -2.66, -3.0, -0.05], ["Y", -0.04, -2.66, -3.0], ["Y", -3.0, -0.05, -2.66]], "0, not settled": [["O", -0.96, 1.46, 1.34], ["O", 1.51, 1.36, -1.02], ["O", 1.39, -1.03, 1.49], ["O", -1.38, 1.12, -1.54], ["O", -1.52, -1.41, 1.12], ["O", 1.18, -1.58, -1.44], ["Y", -2.63, 2.32, -0.02], ["Y", -2.29, -0.01, 2.67], ["Y", 0.02, -2.65, 2.32], ["Y", 0.04, 2.66, -2.31], ["Y", 2.35, -0.02, -2.65], ["Y", 2.69, -2.31, 0.0], ["Y", -2.97, 0.0, -2.66], ["Y", -2.62, -3.01, 0.0], ["Y", 0.05, 2.65, 3.0], ["Y", 0.04, -2.66, -3.0]], "-2, not settled": [["O", 1.69, -1.14, -0.96], ["O", -0.96, 1.69, -1.15], ["O", -1.14, -0.96, 1.69], ["O", 2.0, -0.83, 2.2], ["O", 2.2, 2.0, -0.83], ["O", -0.83, 2.21, 2.01], ["Y", -2.13, -2.49, 0.41], ["Y", -2.49, 0.41, -2.13], ["Y", 0.41, -2.13, -2.5], ["O", -0.54, -3.42, -0.92], ["O", -0.92, -0.54, -3.42], ["O", -3.42, -0.92, -0.54], ["Y", 2.83, 0.48, -2.19], ["Y", -2.19, 2.83, 0.48], ["Y", 0.48, -2.19, 2.83], ["Y", 3.14, -1.84, 0.55]], "-5, not settled": [["Y", -1.78, 2.56, 0.1], ["Y", -1.59, -0.04, 2.71], ["O", 2.43, -1.2, 1.66], ["O", 2.27, -1.68, -1.55], ["O", 2.57, 1.51, -1.26], ["O", -2.7, -1.44, 1.44], ["O", -2.86, -1.38, -1.25], ["Y", -1.84, -2.9, 0.03], ["Y", -2.02, 0.09, -2.78], ["O", -2.96, 1.3, 1.61], ["Y", 0.99, -2.58, 2.35], ["Y", 0.94, 2.61, -2.41], ["O", -3.22, 1.54, -1.4], ["O", -0.52, 1.48, -3.64], ["O", -0.48, -1.17, -3.82], ["Y", 0.93, -2.61, -2.92]], "-6, not settled": [["Y", -1.86, 2.4, 0.07], ["Y", -1.65, -0.18, 2.6], ["O", 2.44, -1.45, 1.72], ["O", 2.7, 1.47, -1.45], ["O", 2.28, -1.91, -1.65], ["Y", -2.08, -0.03, -2.77], ["O", -2.8, -1.6, 1.42], ["Y", 0.88, 2.44, -2.42], ["O", -2.95, -1.53, -1.28], ["Y", -1.92, -3.01, 0.0], ["O", -3.09, 1.16, 1.62], ["Y", 0.91, -2.73, 2.33], ["O", -3.34, 1.42, -1.43], ["O", -0.61, 3.61, 1.44], ["O", -0.6, 1.34, -3.67], ["O", -0.71, 3.7, -1.27]]}}}, "notes": {"on all the methods": ["Charges from +2 to −6 were calculated, in a supercell of 80 atoms whose images lie 10.6 Å apart. There, at one mean-value k-point, away from Γ, VASP relaxed 67 defect structures with PBEsol, and then, with r²SCAN, the best at each charge that the defect held. A relaxation stops, often at its first step in the second functional, once it is predicted to gain under 4 meV more in the first or 8 meV in the second (16 after its first step), and that gain is counted. One that runs out of steps may have up to 50 meV left. The size correction (after Kumagai and Oba) uses a static permittivity of 12.8. Of the structures in PBEsol, 28 began from random distortions on the reported site, at charges of +2, +1, 0, −1 and −2. Where PBEsol left other forms near the best there, the lowest few were relaxed in r²SCAN too. Last, eight in PBEsol began from the best structure of a nearby charge. That stage found no clearly lower state that is counted. After all that, four more structures on the reported site were supplied, since other runs of ours suggested a lower state or a further stable charge. At −6 there was one from a separate search of ours for the same defect, in r²SCAN and HSE06, whose moves of the atoms were copied from a wider supercell. At −3, −4 and −5 there were three that we had relaxed from the structure that was supplied at the next charge. Each was relaxed in r²SCAN in the first supercell and, if it was sound there, in the larger one, which decides. At −3, −4, −5 and −6 it gave the only state that the defect holds by itself in r²SCAN. This study's search in PBEsol hadn't reached −3, −4, −5 and −6. Any other site is compared with this one as it was before those finds. Each of two sites of Y had its own search through the charges. The numbers here are for the site Y1, on which the defect costs least in r²SCAN, to within 0.05 eV, at a charge of 0.", "The levels on the other site are only for information, and are from r²SCAN's energies in the first supercell, counted from HSE06's valence-band top. On Y2 it costs 0.22 eV more in mid-gap, and has (+2/0) at 3.13 eV.", "Only the nearest neighbours are listed, so longer bonds may be left out.", "An element's sites are numbered in the order in which the structure lists them.", "Every value leaves out spin–orbit coupling, which in r²SCAN hardly changes the host's gap.", "The host was relaxed with its symmetry kept. On a coarser k-mesh that both codes took, VASP's gap with the supercell's PAW files differs from our DFT code's in HSE06 by −0.007 eV (−0.1%), and in DD-RSH-CAM by −0.018 eV (−0.3%).", "DD-RSH-CAM's share of exact exchange comes from the electronic permittivity in r²SCAN, and wasn't made self-consistent. Fitted to the screening in the random-phase approximation on r²SCAN's bands, its inverse range is 1.37 Å⁻¹.", "The search can still miss a lower structure. In 91 settled defects of a random sample, twelve further random starting structures at each charge that they held lowered the least energy at some Fermi level by over 0.1 eV in 11, in r²SCAN's first supercell. The median of those falls was 0.4 eV (17% of the gap), and the largest 1.9 eV. Counting unstable charges too, 27 of 424 states fell by over 0.1 eV. This record's values include no such further random structures.", "To scale any error here, 0.1 eV is 1.8% of this crystal's gap in HSE06. The tests and other runs of ours that the methods' notes cite mostly used earlier builds of the programs."], "on r²SCAN": ["Aligned by the mean electrostatic potential, HSE06's valence-band top lies 0.74 eV below r²SCAN's, and its conduction-band bottom 0.24 eV above r²SCAN's, whose gap is 4.67 eV with the supercell's settings. Unless it is said below, a deep level stays put while those edges move, so its depth changes by that edge's shift.", "With r²SCAN, VASP also relaxed the states that are stable or nearly so in a larger supercell, of 160 atoms whose images lie 15.0 Å apart, and corrected them likewise. That changed their energies by −0.01 eV at +2, 0.00 eV at +1, −0.05 eV at 0, −0.02 eV at −1, −0.09 eV at −2, +0.19 eV at −3, +0.15 eV at −4, +0.13 eV at −5 and +0.11 eV at −6. The results include those changes, while the structures and the relaxation that follows a capture are the first cell's. Any other charge takes the change of the nearest one that was repeated. Counting from the valence-band top, the first cell alone gave (+2/0) at 3.17 eV; (0/−5) at 4.62 eV; (−5/−6) at 5.11 eV. Not all of that is settled.", "The level (+2/0) takes more than one electron at once (negative U), and there the charge +1 lies 0.41 eV higher. The level (0/−2) takes more than one electron at once (negative U), and there the charge −1 lies 0.22 eV higher.", "At a charge of +2, it has 6 O at 2.03 Å, where Y had 6 O at 2.28 Å. At a charge of 0, it has 6 O at 2.21 to 2.44 Å, where Y had 6 O at 2.28 Å. At a charge of −2, it has 3 O at 2.26 Å, where Y had 6 O at 2.28 Å (of which 3 O are now 3.09 Å away), and lies 0.8 Å off the site. At a charge of −5, with one unpaired electron and 57% of the atoms' spin on one Sb, it has 6 Y at 3.12 to 3.68 Å and 6 O at 3.18 to 3.61 Å, where Y had 6 O at 2.28 Å and 2 Y at 3.52 Å (of which 2 O are now 3.96 to 4.04 Å away), and lies 0.9 Å off the site, and 3 O atoms have moved 2.2 Å away from the defect's site. At a charge of −6, it has 6 Y at 3.04 to 3.70 Å and 6 O at 3.32 to 3.67 Å, where Y had 6 O at 2.28 Å and 2 Y at 3.52 Å (of which 2 O are now 3.94 Å away), and lies 0.8 Å off the site, and 3 O atoms have moved 2.2 Å away from the defect's site.", "At a charge of −4 it or the atoms near it can rearrange, but the best such structure that was found misses being stable by 0.24 eV where it comes nearest: it has 1 O at 2.16 Å, where Y had 6 O at 2.28 Å (of which 5 O are now 3.11 to 4.46 Å away), and lies 1.0 Å off the site, and 3 O atoms have moved 2.1 to 2.2 Å away from the defect's site.", "At a charge of +1 the defect can capture an electron from the conduction-band bottom, which frees 2.92 eV. The atoms then move, by 2.0 amu^½ Å in mass-weighted distance, and give 1.19 eV to phonons, so the emission peaks at 1.72 eV. Of that relaxation, 0.32 eV is the correction for the cell's size, mostly for the ions' polarisation beyond it. The motion and its forces are only those within the cell. By the forces that set off that motion, the phonons' mean energy is 55 meV, and so the Huang–Rhys factor is 22. That makes the band 0.60 eV wide at half its height in the cold, and 0.68 eV at 300 K. The two states' parabolas cross 0.62 eV up, which is the classical barrier to capture without light. Any error in HSE06's gap passes into these energies. This capture is at the level (+1/0), 2.74 eV above the valence-band top and 2.92 eV below the conduction-band bottom. That isn't among the levels above, since the state at a charge of +1 misses being stable by 0.41 eV where it comes nearest. In that state, with one unpaired electron, it has 6 O at 2.14 to 2.20 Å, where Y had 6 O at 2.28 Å. Stiff modes rule the phonons' mean energy, so the Huang–Rhys factor is a lower bound. The electron is taken from its band's edge, though by this method it first traps itself in this crystal, by perhaps 0.41 eV, which would lower the zero-phonon line by as much. In our tests of an earlier version of this method in GaN, emission peaks were 0.15 to 0.9 eV too low, or 4 to 26% of its gap.", "At a charge of −6 the correction for the cell's size is 3.5 eV. It takes the charge as a point, and hasn't been tested here at so high a charge, so what rests on that state is less sure than usual. The study stops at a charge of −6, though the defect may have room for more electrons. So a level may be missing, and the formation energy too high where the Fermi level is high.", "The closed shell at a charge of −4 came out unstable beside a stable open one, from whose structure it may not have been started. So a lower form or spin of it may have been missed, and its energy and levels aren't settled.", "These numbers aren't settled, and are only for information. The charges that came out stable are +2, 0, −2, −5 and −6. With the Fermi level at the valence-band top, the formation energy came out at 20.28 eV at a charge of −4. Counted from the valence-band top, the runs put the level (−2/−5) at 4.68 eV.", "With the Fermi level at the valence-band top, the formation energy is 16.43 eV at a charge of −3. By these runs that charge is never stable.", "O₂ is taken as no richer than at 1000 K and 1 bar, and all else is at 0 K. With the Fermi level less than 2.42 eV above the valence-band top, or less than 0.71 eV below the conduction-band bottom, its energy is below zero, so it would form until it had pushed the Fermi level back.", "The size correction reaches 3.5 eV in the first supercell, so the energy at a charge of −5 and −6 is less sure. HSE06 often makes so wide a gap too narrow, by a few tenths of an eV or, in the widest, by over 2 eV, so levels may lie further from one edge or both than is given, and one just inside the true gap may be missed. The edges' error also passes into the formation energies of charged states, and of those with a shallow or localised carrier.", "The chemical potentials rest on energies at 0 K in r²SCAN, by our DFT code, of the elements, the host and any competing phases, each relaxed within its symmetry and searched for lower magnetic states in small cells. Those phases were picked from lists of known and predicted crystals by earlier calculations and learned potentials' estimates, so one may have been missed. Unmeasured cells that seem to be only the host with a little of the guest weren't counted."], "on HSE06": ["Our DFT code then relaxed the perfect cell and nine of the defect's structures in HSE06, on the same lattice. The perfect cell's atoms hardly moved. The valence-band top and the gap of 5.65 eV are HSE06's by our DFT code for the crystal's own cell, whose atoms were relaxed likewise, but on a k-mesh and with its symmetry kept. That hardly changed the gap.", "The study in r²SCAN has these doubts. The closed shell at a charge of −4 came out unstable beside a stable open one, from whose structure it may not have been started. So a lower form or spin of it may have been missed, and its energy and levels aren't settled. The hybrid started only from what was supplied, and from that study's structures, so a level beside a charge of −4 isn't settled here either.", "At each structure's end our DFT code searched for a lower electronic state, with the net spin free. The atoms were held in that search, so it can miss a state that is lower only once they have moved. For the states that count it found none more than 0.03 eV lower.", "Last, this hybrid relaxed the defect straight from each supplied structure. At −3, −4, −5 and −6 that gave the state that counts, whose gain on relaxing is from there.", "With r²SCAN, VASP also relaxed the states that are stable or nearly so in a larger supercell, of 160 atoms whose images lie 15.0 Å apart, and corrected them likewise. That changed their energies by −0.01 eV at +2, 0.00 eV at +1, −0.05 eV at 0, −0.02 eV at −1, −0.09 eV at −2, +0.19 eV at −3, +0.15 eV at −4, +0.13 eV at −5 and +0.11 eV at −6. HSE06 wasn't run in that cell, and its energies at those charges are given the same changes. Any other charge takes the change of the nearest one that was repeated.", "As the Fermi level rises through the gap, the defect's charge seems to go from +2 to 0, then −2, then −5, then −6. (+2/0) lies 3.13 eV above the valence-band top and 2.52 eV below the conduction-band bottom. It takes more than one electron at once (negative U), and there the charge +1 lies 0.52 eV higher. (0/−2) lies 4.60 eV above the valence-band top and 1.06 eV below the conduction-band bottom. It takes more than one electron at once (negative U), and there the charge −1 lies 0.30 eV higher. (−2/−5) isn't settled, and came out 4.70 eV above the valence-band top and 0.95 eV below the conduction-band bottom. It takes more than one electron at once (negative U), and there the charge −3 lies 1.21 eV higher and −4 lies 0.29 eV higher. (−5/−6) lies 5.05 eV above the valence-band top and 0.60 eV below the conduction-band bottom.", "Counting from the valence-band top, the study from r²SCAN's energies, in the same gap, has (+2/0) at 3.15 eV; (0/−2) at 4.62 eV; (−2/−5) at 4.68 eV; (−5/−6) at 5.09 eV. Not all of that study's levels are settled.", "At a charge of +2, it has 6 O at 2.02 Å, where Y had 6 O at 2.28 Å. At a charge of 0, it has 6 O at 2.12 to 2.57 Å, where Y had 6 O at 2.28 Å. At a charge of −2, it has 3 O at 2.25 Å, where Y had 6 O at 2.28 Å (of which 3 O are now 3.11 Å away), and lies 0.8 Å off the site. At a charge of −5, with one unpaired electron and 63% of the atoms' spin on one Sb, it has 6 Y at 3.15 to 3.70 Å and 7 O at 3.19 to 3.84 Å, where Y had 6 O at 2.28 Å and 2 Y at 3.51 Å (of which 2 O are now 3.97 to 4.08 Å away), and lies 0.9 Å off the site, and 3 O atoms have moved 2.2 Å away from the defect's site. At a charge of −6, it has 6 Y at 3.04 to 3.70 Å and 6 O at 3.33 to 3.66 Å, where Y had 6 O at 2.28 Å and 2 Y at 3.51 Å (of which 2 O are now 3.95 Å away), and lies 0.8 Å off the site, and 3 O atoms have moved 2.2 to 2.3 Å away from the defect's site.", "At a charge of −4 it can rearrange, but the best such structure that was found misses being stable by 0.29 eV where it comes nearest: it has 1 O at 2.15 Å, where Y had 6 O at 2.28 Å (of which 5 O are now 3.14 to 4.49 Å away), and lies 1.0 Å off the site, and 3 O atoms have moved 2.1 to 2.2 Å away from the defect's site.", "The defect's own relaxation in HSE06 gained 0.01 eV at +2, 0.00 eV at +1, 0.07 eV at 0, 0.01 eV at −1, 0.01 eV at −2, 0.02 eV at −3, 0.02 eV at −4, 0.01 eV at −5 and 0.18 eV at −6.", "The following capture's numbers are only for information, and aren't settled, since one of its two states isn't counted as stable. At a charge of −2 the defect can capture a hole from the valence-band top, which frees 4.30 eV. The atoms then move, by 5.1 amu^½ Å in mass-weighted distance, and give 1.16 eV to phonons, so the emission peaks at 3.14 eV. Of that relaxation, 0.33 eV is the correction for the cell's size, mostly for the ions' polarisation beyond it. The motion and its forces are only those within the cell. By the forces that set off that motion, the phonons' mean energy is 47 meV, and so the Huang–Rhys factor is 25. That makes the band 0.55 eV wide at half its height in the cold, and 0.65 eV at 300 K. The two states' parabolas cross 2.1 eV up, which is the classical barrier to capture without light. Any error in HSE06's gap passes into these energies. This capture is at the level (−1/−2), 4.30 eV above the valence-band top and 1.36 eV below the conduction-band bottom. That isn't among the levels above, since the state at a charge of −1 misses being stable by 0.30 eV where it comes nearest. In that state, with one unpaired electron and 49% of the atoms' spin on one Sb, it has 6 O at 2.27 to 2.68 Å, where Y had 6 O at 2.28 Å, and lies 0.4 Å off the site.", "At a charge of −6 the correction for the cell's size is 4.7 eV. It takes the charge as a point, and hasn't been tested here at so high a charge, so what rests on that state is less sure than usual. The study stops at a charge of −6, though the defect may have room for more electrons. So a level may be missing where the Fermi level is high.", "HSE06 often makes so wide a gap too narrow, by a few tenths of an eV or, in the widest, by over 2 eV, so levels may lie further from one edge or both than is given, and one just inside the true gap may be missed."], "on DD-RSH-CAM": ["Our DFT code then relaxed the perfect cell and nine of the defect's structures in DD-RSH-CAM, on the same lattice. The perfect cell's atoms moved by up to 0.01 Å, which gained 0.03 eV, and the defect's structures were given the same moves beforehand. The valence-band top and the gap of 7.08 eV are DD-RSH-CAM's by our DFT code for the crystal's own cell, whose atoms were relaxed likewise, but on a k-mesh and with its symmetry kept. That hardly changed the gap. DD-RSH-CAM's share of exact exchange falls from 100% at short range to 27% at long range, which is the inverse of the crystal's electronic permittivity, and is half way between at 0.3 Å.", "The study in r²SCAN has these doubts. The closed shell at a charge of −4 came out unstable beside a stable open one, from whose structure it may not have been started. So a lower form or spin of it may have been missed, and its energy and levels aren't settled. The hybrid started only from what was supplied, and from that study's structures, so a level beside a charge of −4 isn't settled here either.", "At each structure's end our DFT code searched for a lower electronic state, with the net spin free. The atoms were held in that search, so it can miss a state that is lower only once they have moved. For the states that count it found none more than 0.03 eV lower.", "Last, this hybrid relaxed the defect straight from each supplied structure. At −3, −4, −5 and −6 that gave the state that counts, whose gain on relaxing is from there.", "With r²SCAN, VASP also relaxed the states that are stable or nearly so in a larger supercell, of 160 atoms whose images lie 15.0 Å apart, and corrected them likewise. That changed their energies by −0.01 eV at +2, 0.00 eV at +1, −0.05 eV at 0, −0.02 eV at −1, −0.09 eV at −2, +0.19 eV at −3, +0.15 eV at −4, +0.13 eV at −5 and +0.11 eV at −6. DD-RSH-CAM wasn't run in that cell, and its energies at those charges are given the same changes. Any other charge takes the change of the nearest one that was repeated.", "As the Fermi level rises through the gap, the defect's charge seems to go from +2 to 0, then −2, then −5, then −6. (+2/0) lies 4.30 eV above the valence-band top and 2.79 eV below the conduction-band bottom. It takes more than one electron at once (negative U), and there the charge +1 lies 0.70 eV higher. (0/−2) lies 5.63 eV above the valence-band top and 1.45 eV below the conduction-band bottom. It takes more than one electron at once (negative U), and there the charge −1 lies 0.36 eV higher. (−2/−5) isn't settled, and came out 5.66 eV above the valence-band top and 1.42 eV below the conduction-band bottom. It takes more than one electron at once (negative U), and there the charge −3 lies 1.13 eV higher and −4 lies 0.26 eV higher. (−5/−6) lies 5.99 eV above the valence-band top and 1.09 eV below the conduction-band bottom.", "Counting from the valence-band top, the study from r²SCAN's energies, in HSE06's gap of 5.7 eV, has (+2/0) at 3.15 eV; (0/−2) at 4.62 eV; (−2/−5) at 4.68 eV; (−5/−6) at 5.09 eV. That puts (+2/0) 2.51 eV, (0/−2) 1.04 eV, (−2/−5) 0.98 eV and (−5/−6) 0.57 eV below HSE06's conduction-band bottom. Not all of that study's levels are settled.", "At a charge of +2, it has 6 O at 2.00 Å, where Y had 6 O at 2.28 Å. At a charge of 0, it has 3 O at 2.05 to 2.10 Å, where Y had 6 O at 2.28 Å (of which 3 O are now 2.55 to 2.67 Å away). At a charge of −2, it has 3 O at 2.24 Å, where Y had 6 O at 2.28 Å (of which 3 O are now 3.17 Å away), and lies 0.9 Å off the site. At a charge of −5, with one unpaired electron and 65% of the atoms' spin on one Sb, it has 6 Y at 3.16 to 3.71 Å and 7 O at 3.22 to 3.84 Å, where Y had 6 O at 2.28 Å and 2 Y at 3.51 Å (of which 2 O are now 3.97 to 4.07 Å away), and lies 0.9 Å off the site, and 3 O atoms have moved 2.2 Å away from the defect's site. At a charge of −6, it has 5 Y at 3.05 to 3.61 Å and 6 O at 3.37 to 3.67 Å, where Y had 6 O at 2.28 Å and 1 Y at 3.51 Å (of which 2 O are now 3.94 Å away), and lies 0.8 Å off the site, and 3 O atoms have moved 2.2 to 2.3 Å away from the defect's site.", "At a charge of −4 it can rearrange, but the best such structure that was found misses being stable by 0.26 eV where it comes nearest: it has 1 O at 2.12 Å, where Y had 6 O at 2.28 Å (of which 5 O are now 3.16 to 4.53 Å away), and lies 0.9 Å off the site, and 3 O atoms have moved 2.1 to 2.2 Å away from the defect's site.", "The defect's own relaxation in DD-RSH-CAM gained 0.04 eV at +2, 0.01 eV at +1, 0.22 eV at 0, 0.05 eV at −1, 0.03 eV at −2, 0.11 eV at −3, 0.10 eV at −4, 0.08 eV at −5 and 0.21 eV at −6.", "The following capture's numbers are only for information, and aren't settled, since one of its two states isn't counted as stable. At a charge of −2 the defect can capture a hole from the valence-band top, which frees 5.27 eV. The atoms then move, by 4.7 amu^½ Å in mass-weighted distance, and give 1.24 eV to phonons, so the emission peaks at 4.03 eV. Of that relaxation, 0.34 eV is the correction for the cell's size, mostly for the ions' polarisation beyond it. The motion and its forces are only those within the cell. By the forces that set off that motion, the phonons' mean energy is 48 meV, and so the Huang–Rhys factor is 26. That makes the band 0.58 eV wide at half its height in the cold, and 0.67 eV at 300 K. The two states' parabolas cross 3.3 eV up, which is the classical barrier to capture without light. Any error in DD-RSH-CAM's gap passes into these energies. This capture is at the level (−1/−2), 5.27 eV above the valence-band top and 1.81 eV below the conduction-band bottom. That isn't among the levels above, since the state at a charge of −1 misses being stable by 0.36 eV where it comes nearest. In that state, with one unpaired electron and 50% of the atoms' spin on one Sb, it has 3 O at 2.22 Å, where Y had 6 O at 2.28 Å (of which 3 O are now 2.78 Å away), and lies 0.5 Å off the site.", "At a charge of −6 the correction for the cell's size is 4.7 eV. It takes the charge as a point, and hasn't been tested here at so high a charge, so what rests on that state is less sure than usual. The study stops at a charge of −6, though the defect may have room for more electrons. So a level may be missing where the Fermi level is high.", "In our tests on oxides of Zn, Cd or main-group metals, DD-RSH-CAM's gap was usually wider than the measured one, in nine of them by 0.7 eV on average. So this gap may be too wide, and levels may lie nearer one edge or both than is given."]}, "run_times": ["HSE06 single point, with a search for lower states, in our DFT code (80 atoms): 388 s on 8 vCPUs (AMD EPYC).", "HSE06 relaxation, with a search for lower states, in our DFT code (80 atoms): 232 s on 8 vCPUs (AMD EPYC).", "HSE06 band edges of the host in our DFT code (40 atoms): 54 s on 16 vCPUs (AMD EPYC).", "HSE06 relaxation of the host's own cell in our DFT code (40 atoms): 318 s on 8 vCPUs (Intel Xeon).", "HSE06 band edges of the host in our DFT code (40 atoms): 151 s on 8 vCPUs (Intel Xeon).", "HSE06 relaxation, with a search for lower states, in our DFT code, 5 runs (80 atoms): 17 to 22 s each on one H200.", "DD-RSH-CAM single point, with a search for lower states, in our DFT code (80 atoms): 528 s on 8 vCPUs (AMD EPYC).", "DD-RSH-CAM relaxation, with a search for lower states, in our DFT code (80 atoms): 414 s on 8 vCPUs (AMD EPYC).", "DD-RSH-CAM band edges of the host in our DFT code (40 atoms): 93 s on 16 vCPUs (AMD EPYC).", "DD-RSH-CAM relaxation of the host's own cell in our DFT code (40 atoms): 278 s on 8 vCPUs (AMD EPYC).", "DD-RSH-CAM band edges of the host in our DFT code (40 atoms): 675 s on 8 vCPUs (Intel Xeon).", "DD-RSH-CAM relaxation, with a search for lower states, in our DFT code, 5 runs (80 atoms): 36 to 53 s each on one H200.", "HSE06 relaxation, with a search for lower states, in our DFT code, 4 runs (80 atoms): 21 to 33 s each on one H100.", "HSE06 single point, with a search for lower states, in our DFT code (80 atoms): 15 s on one H200.", "DD-RSH-CAM relaxation, with a search for lower states, in our DFT code, 4 runs (80 atoms): 34 to 62 s each on one H100.", "DD-RSH-CAM single point, with a search for lower states, in our DFT code (80 atoms): 24 s on one H200.", "HSE06 single point of a reference in our DFT code, 2 runs (2 atoms): 32 to 36 s each on 8 vCPUs (AMD EPYC).", "r²SCAN single point, with a search for lower states, in our DFT code, 6 runs (80 atoms): 42 to 120 s each on 8 vCPUs (AMD EPYC, AMD EPYC 9755).", "r²SCAN single point of a reference in our DFT code, 2 runs (2 atoms): 5 to 11 s each on 8 vCPUs (AMD EPYC, Intel Xeon).", "G₀W₀ of the host in our DFT code (40 atoms): 73 s on 16 vCPUs (Intel Xeon).", "G₀W₀ of a doped supercell in our DFT code, 4 runs (80 atoms): 175 to 191 s each on 16 vCPUs (AMD EPYC 9755, Intel Xeon)."]}